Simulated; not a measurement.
{"formula": "EuRu4Sb12", "space_group": "Im-3", "property": "sound speeds, the Debye temperature, and rough estimates of the thermal conductivity", "method": {"name": "Christoffel's equation for sound, starting from the crystal as relaxed in PBEsol", "program": "dft", "run_in": "PBEsol", "by_quantity": ["Debye temperature, longitudinal speed of sound, transverse speed of sound: PBEsol, from the elastic constants"], "in_general": "The elastic constants, from strained cells in the ground state's own method, give the speeds and the Debye temperature. Cahill's model gives the conductivity of a glass, and Slack's formula a rough one for the crystal, with no scattering calculated and the anharmonicity guessed from Poisson's ratio. In our test on 51 measured crystals, with r²SCAN's elastic constants, Slack's was typically off by a factor of 2.6, either way. The ground state's own program gives the stresses. Our own scripts fit the elastic constants to them, and apply the published formulas."}, "values": {"longitudinal_sound_speed_of_a_polycrystal_in_km/s": 4.48, "shear_sound_speed_of_a_polycrystal_in_km/s": 2.39, "Debye_mean_of_the_sound_speeds_in_km/s": 2.65, "highest_sound_speed_in_any_direction_in_km/s": 4.84, "lowest_sound_speed_in_any_direction_in_km/s": 2.11, "acoustic_impedance_of_a_polycrystal_in_MRayl": 37.7, "Debye_temperature_from_the_elastic_constants_in_K": 276, "least_lattice_thermal_conductivity_at_300_K_by_Cahill's_model_in_W/(m_K)": 0.59, "lattice_thermal_conductivity_at_300_K_by_Slack's_formula_in_W/(m_K)": null}, "structure": {"cell": {"a": 9.27}, "sites": [["Eu", "2a", 0, 0, 0], ["Ru", "8c", 0.25, 0.25, 0.25], ["Sb", "24g", 0, 0.1585, 0.3413]], "relaxed_in": "PBEsol", "starting_structure": "a calculated one from the Materials Project"}, "notes_on_the_results": {"notes": ["Sound, from the elastic constants by the DFT code's PBEsol: in a polycrystal 4.48 km/s lengthwise and 2.39 in shear, from a bulk modulus of 104 GPa, a shear modulus of 48.2 GPa and a density of 8.41 g/cm³. Its acoustic impedance is 37.7 MRayl.", "The three waves' speeds in km/s are 4.84, 2.11 and 2.11 along a. Over all directions they range from 2.11 to 4.84.", "Debye temperature: 276 K, from a mean speed of 2.65 km/s, which is over the single crystal's directions and weights the slowest waves most.", "Cahill's model gives 0.59 W/(m K) at 300 K for the conductivity that its lattice would have as a glass, which is roughly the least that it could have.", "In PBEsol it is a metal, whose electrons carry and scatter heat, so Slack's estimate is left out."]}, "run_times": {"this_calculation": ["PBEsol relaxation in a fixed cell for the elastic constants, 3 runs (17 atoms, 9×9×9 k-mesh, spin-polarised): from 95 s (3 steps) to 7.1 min (5 steps) on 16 vCPUs, summing to 15 min."]}}